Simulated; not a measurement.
{"formula": "ScCrCl6", "space_group": "C2", "property": "orbital make-up of the electronic states", "method": {"name": "r²SCAN+U+rVV10 (U = 1 eV on Cr), with Löwdin's projections of the states", "program": "our DFT code", "known_error": "In our tests on eleven compounds of Cr to Ni, VASP's U, which acts on other orbitals than our DFT code's, gave the d states 1 to 9 points more of the valence edge, in one made the lowest empty state another band's, and moved the d states' centre up by up to 0.4 eV and the anion's p down by up to 0.6 in the five where those were compared, while another choice of orbitals often changes a share by 10 to 60% of itself."}, "notes": ["Our DFT code projects the states on free atoms' orbitals, made orthogonal by Löwdin's method, and our own script averages over energy, so counts and shares are approximate.", "A shell's centre is the mean energy of the middle 80% of its filled states, over all its element's atoms, and its marks are the means around their 10% and 90% points. Its count includes its share of the bonds, so a formally empty shell has one too.", "Energies are from the valence-band top, and states are counted down to −17 eV. A shell may have gaps between its marks, so its centre is a mean and needn't be a level. Weight in a distant band can pull a mark far out, and the centre too.", "The U lowers the filled states of the shell that it acts on and raises the empty ones, so these figures depend on its size.", "The shares of the highest filled and the lowest empty state are means over any states that are degenerate with them. Those within 0.3 eV can differ, since a flatter band nearby can outweigh that state.", "The rest of the states lies in shells that aren't named, such as most elements' outer s, or in no orbital, as between the atoms. Most metals' empty p shells aren't projected on, so their neighbours' counts and shares take in part of that weight.", "The d shell of Sc is wide enough to take in part of the neighbours' states, so its weight in the filled states can be too high.", "The remaining notes are on the crystal's structure and ground state.", "In our tests on five chlorides and bromides, the gap in r²SCAN with a U was up to 1.5 eV too narrow.", "r²SCAN+U+rVV10 can choose the wrong magnetic order, or give one to a crystal that really has none."], "caution": "The crystal's structure or ground state is in some doubt; see the notes after the results.", "values": {"filled_shells": {"Sc 3d": {"electrons_per_atom": 1.5, "centre_eV": null, "lower_mark_eV": null, "upper_mark_eV": -1.0}, "Cr 3d": {"electrons_per_atom": 4.5, "centre_eV": -2.02, "lower_mark_eV": -4.6, "upper_mark_eV": -0.3}, "Cl 3p": {"electrons_per_atom": 5.4, "centre_eV": -1.89, "lower_mark_eV": -3.4, "upper_mark_eV": -0.6}}, "shares_within_0.3_eV_of_the_valence_band_top_percent": {"Cl 3p": 67, "Cr 3d": 31, "Sc 3d": 1, "the rest": 1}, "shares_within_0.3_eV_of_the_conduction_band_bottom_percent": {"Cr 3d": 59, "Cl 3p": 32, "Sc 3d": 4, "the rest": 5}, "shares_of_the_highest_filled_state_percent": {"Cl 3p": 73, "Cr 3d": 26, "the rest": 1}, "shares_of_the_lowest_empty_state_percent": {"Cr 3d": 62, "Cl 3p": 29, "Sc 3d": 3, "the rest": 6}, "other_spins_edge_below_the_valence_band_top_eV": 0.29, "other_spins_edge_above_the_conduction_band_bottom_eV": 0.82, "top_and_bottom_have_opposite_spins": false}, "structure": {"cell": {"a": 6.162, "b": 10.659, "c": 6.172, "beta": 109.11}, "sites": [["Sc", "2a", 0, 0, 0], ["Cr", "2a", 0, 0.3329, 0], ["Cl", "4c", 0.2224, 0.1741, 0.2378], ["Cl", "4c", 0.2357, 0.3387, 0.7668], ["Cl", "4c", 0.2416, 0.486, 0.2353]], "relaxed_in": "r²SCAN+U+rVV10 (U = 1 eV on Cr)", "starting_structure": "a calculated one from the Open Quantum Materials Database"}, "ground_state": {"method": "r²SCAN+U+rVV10", "program": "our DFT code", "energy_above_hull_meV_per_atom": 9, "magnetic_order": "ferromagnetic", "kind_of_order_is_decided_in_this_method": false}, "notes_on_the_results": {"notes": ["Part of Sc 3d lies far down, among the s bands, which pull its lower mark down to −11.4 eV, and can pull its centre too, which comes out at −2.91 eV, so neither is given as a value.", "The remaining notes are on the crystal's structure and ground state.", "The magnetic order is undecided, since the lowest states are too close to rank with confidence.", "The gap depends on the order: in r²SCAN+U+rVV10 and on the same k-points, another state, with opposed spins and no net moment, has a gap that is 0.18 eV wider."]}, "run_times": {"this_property": ["Our DFT code, r²SCAN+U+rVV10 single point with density of states (8 atoms, 5×5×5 k-mesh, 1,210-point k-mesh for the density of states, spin-polarised): 1.9 min on 16 vCPUs (Intel Xeon)."]}}